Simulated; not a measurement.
{"formula": "Sc3Mg2Al", "space_group": "P4/mmm", "property": "magnetic ground state among collinear orders", "method": {"name": "r²SCAN", "program": "dft", "known_error": "On metals with no moment on V to Ni or in an f shell in our tests, it told rightly whether a magnet has a net moment or is an antiferromagnet in 4 of 7, gave moments to 7 of 18 that have no magnetic order, and made weak magnets' moments several times too large. Its competing phases and elements may have used any of our builds. Put on one zero, their energies agreed within 0.13 meV per atom in nine of ten, but about one magnetic run in fifty ended in another state."}, "notes": ["The moments are spins alone, and a site's is that within a sphere whose radius is about 0.4 of its atom's shortest bond.", "A label such as Sc1 counts that element's sites, in the structure's order."], "caution": "Some of these results are doubtful; see the notes after them.", "values": {"magnetic_order": "ferromagnetic", "kind_of_order_is_decided_in_this_method": false, "net_moment_μB_per_formula_unit": 0.56, "magnetisation_T": 0.05, "site_moments_μB": {"Sc1": 0.26}, "spin_polarisation_at_fermi_level_percent": -2, "list_of_orders": [{"order": "spins opposed in none of the Sc1–Sc1 pairs at 3.48 Å and all at 10.81 Å", "energy_meV_per_magnetic_atom": -3.5}, {"order": "parallel spins", "energy_meV_per_magnetic_atom": 0}, {"order": "spins opposed in half of the Sc1–Sc1 pairs at 3.48 Å and none at 10.81 Å", "energy_meV_per_magnetic_atom": 16.0}, {"order": "spins opposed in half of the Sc1–Sc1 pairs at 3.48 Å and all at 10.81 Å", "energy_meV_per_magnetic_atom": 17.4}]}, "structure": {"cell": {"a": 3.481, "c": 10.805}, "sites": [["Sc", "1a", 0, 0, 0], ["Sc", "2g", 0, 0, 0.3478], ["Mg", "2h", 0.5, 0.5, 0.1726], ["Al", "1d", 0.5, 0.5, 0.5]], "relaxed_in": "r²SCAN", "starting_structure": "a calculated one from the Alexandria database"}, "ground_state": {"method": "r²SCAN", "program": "dft", "energy_above_hull_meV_per_atom": 19}, "notes_on_the_results": {"notes": ["By their coarse meshes of k-points, the list's energies can be several meV off.", "The polarisation is averaged over about 0.1 eV, and is negative since it favours the minority spin.", "The magnetic order is undecided, since the lowest states are too close to rank with confidence. One of them has opposed spins and no net moment, and the values are for another. DFT often gives a metal weak moments that the real one lacks, so this one's may not be real.", "This is the lowest state found from eight collinear starts. The list's distances and energies, per magnetic atom, are from rougher runs with fewer k-points, on the structure relaxed from parallel spins. With the full k-points, and relaxed only where that promised a gain, the best other state lies 0.9 meV per magnetic atom higher. The list leaves out the state without moments, which lies at +18.2. The atoms that count as magnetic here are 1/3 of the Sc."]}}